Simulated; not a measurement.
{"material": "amorphous SiO₂/largely crystalline HfO₂ with an oxide layer of 50% Gd and 50% Ho", "family": "dipole layers between amorphous silica and largely crystalline hafnia", "design": {"dopant": "Ho", "codopant": "Gd", "share": 50}, "added_cations_1e14_per_cm2": {"Gd": 3.63, "Ho": 3.63}, "method": "Learned potentials made this structure. NEP89 quenched the two films, and PET-MAD relaxed them, and then, with every mass set to 25 u, melted the middle of the stack at 5000 K, held it at 3200 K for 4.5 ps, cooled it to 1400 K in 9 ps and then to 100 K, and relaxed it. r²SCAN in VASP at 420 eV (PAW, Γ point, dipole correction) then relaxed it for up to 12 steps, towards 0.12 eV/Å. Atoms tagged 0 stayed where the potentials put them, and those tagged 2 moved as one body. A threshold shift is the vacuum step of a blank, which is the same stack with a layer of HfO₂, less this stack's. The learned potential is poor for open 4f shells, so it melted Y in place of Gd, and only the DFT relaxation tells the two apart. There Gd is trivalent, with its 4f electrons held in the core, so their levels are left out of the gap. The learned potential is poor for open 4f shells, so it melted Y in place of Ho, and only the DFT relaxation tells the two apart. There Ho is trivalent, with its 4f electrons held in the core, so their levels are left out of the gap. Our DFT code has no PAW file of Eu, Gd or Yb with 4f in the core, so VASP calculated these cells. The undoped ones are our DFT code's.", "check_against_measurements": "This method missed its check: for six elements, differences between mean shifts were 0.32 V off, where 0.25 was allowed and predicting no change gives 0.44. That supports a large change's direction, and not its size. The other quantities are unchecked. Measured with Gd alone, in other stacks: about −0.35 V from a cap of unknown dose, though +0.11 V without the gate's silicon overlayer (Caraveo-Frescas et al., Applied Physics Letters, 2012). No measured shift was compared for Ho.", "limits": "There is no silicon channel, gate metal or fixed charge, and the layer was put at the interface by hand. The potentials have no explicit long-range electrostatics. PET-MAD's energies favour large dipoles more than r²SCAN's do, so it probably exaggerates differences between layers. The slab's free faces can set its gap. The melt's height is fixed by an assumed volume for each oxide, which the added thickness mostly repeats.", "note": "This is one small glass. Its step scatters from glass to glass by 0.6 to 1.2 V, depending on the layer, so only the mean of many is a prediction. A state's shares are of its weight inside VASP's PAW spheres, and another division would give other shares.", "caution": "Some of these results are doubtful; see the notes after them.", "zero_of_the_shifts": "The blank only adds HfO₂ to HfO₂, which should shift nothing, yet its vacuum step lies 0.26 ± 0.05 V from that of the stack with no layer, for an unknown cause. So the zero of these shifts is unsure by about that much, and those from the blank were mostly more negative than the measured ones.", "threshold_shift_of_all_cells_V": {"mean": -0.358, "standard_error": 0.07, "cells": 127, "mean_from_the_stack_with_no_layer": -0.099}, "r2SCAN": {"vacuum_step_hafnia_less_silica_eV": -1.204, "slab_gap_eV": 4.003, "highest_filled_state_shares": {"O": 0.95, "Si": 0.0, "Hf": 0.03, "Gd": 0.01, "Ho": 0.02}, "lowest_empty_state_shares": {"O": 0.16, "Si": 0.0, "Hf": 0.82, "Gd": 0.01, "Ho": 0.01}, "threshold_shift_V": -0.65, "largest_force_left_eV_per_angstrom": 0.086, "dopants": {"Gd": {"effective_coordination_number": 5.03, "oxygen_bond_angstrom": 2.286, "share_of_its_oxygens_on_Si": 0.41, "share_of_its_oxygens_on_Hf": 0.53}, "Ho": {"effective_coordination_number": 5.0, "oxygen_bond_angstrom": 2.237, "share_of_its_oxygens_on_Si": 0.53, "share_of_its_oxygens_on_Hf": 0.42}}, "Si_O_Si_bridges": 42, "oxygens_on_one_Si": 13, "O_O_bonds": 0}, "structure_from_the_learned_potentials": {"cell_angstrom": [10.5, 10.5, 29.0], "elements": "O O O O O O O O O O Si O O Si O Si O Si Si Si O O Si O Si Si O O O O O O O O O Si Si Si Si O O O O Si Si Si Si O O O O O O Si O Si Si Si O Si Si O O O Si O O O O O O O Hf O O Hf O O O Hf Hf O Hf O Hf Hf Hf Hf O Hf O O Hf O O O Hf Hf Hf O O O O O O O O O O O O Hf Hf O Hf Hf O O O Hf O O Hf O O O O O Hf O O O O O O Hf O O Hf O O O O Hf O Gd O Ho O Gd O O Ho Gd O Ho Gd O O Ho O O O O", "tags": "00000010100110011001011100111000000101111111001101010010101110101011111111121122221111221121212211222221111222121122121111112121212212212211222211111111111111111111", "positions_angstrom": [[5.554, 1.892, 6.138], [6.562, 4.452, 5.63], [10.26, 9.547, 7.576], [0.335, 1.472, 8.695], [4.855, 10.169, 7.503], [3.696, 0.195, 5.162], [8.93, 5.579, 11.379], [0.95, 10.071, 5.249], [7.346, 10.094, 11.856], [6.982, 8.707, 7.604], [5.445, 3.518, 6.433], [2.902, 8.492, 10.102], [0.794, 2.099, 11.584], [2.313, 3.588, 6.066], [0.058, 5.784, 7.841], [3.644, 7.151, 9.654], [1.75, 8.83, 12.536], [0.138, 5.9, 6.227], [1.889, 1.726, 8.298], [2.144, 9.545, 11.074], [4.656, 7.613, 8.408], [2.512, 6.146, 9.027], [2.318, 9.175, 14.075], [8.039, 3.81, 9.556], [2.177, 0.62, 5.622], [10.296, 10.442, 8.904], [4.951, 2.172, 12.878], [9.569, 1.198, 13.568], [8.282, 7.983, 10.266], [8.821, 9.131, 5.545], [3.919, 3.954, 5.975], [5.776, 3.847, 8.023], [0.394, 7.495, 5.877], [2.238, 0.575, 7.231], [6.264, 9.827, 5.363], [7.227, 6.605, 14.095], [7.304, 8.705, 5.99], [1.794, 3.015, 10.692], [0.938, 5.739, 9.251], [9.549, 7.991, 12.479], [8.776, 10.441, 9.547], [6.249, 5.597, 10.01], [3.277, 0.087, 11.557], [5.679, 5.634, 11.609], [7.601, 5.665, 6.073], [6.919, 4.729, 8.827], [7.69, 9.502, 10.357], [8.747, 6.118, 14.367], [7.612, 5.646, 7.695], [4.326, 6.567, 11.032], [9.173, 5.46, 5.626], [8.824, 2.881, 11.838], [2.057, 3.175, 7.614], [10.387, 9.056, 6.033], [0.828, 9.929, 10.128], [5.102, 0.3, 6.019], [3.95, 3.429, 12.889], [5.566, 8.991, 8.369], [0.976, 4.248, 9.979], [10.173, 2.419, 12.682], [8.178, 4.202, 11.12], [7.103, 7.134, 5.536], [6.58, 6.639, 12.569], [1.957, 2.213, 5.2], [9.397, 7.142, 11.144], [1.336, 4.87, 5.716], [6.111, 9.511, 9.812], [5.208, 3.398, 16.881], [4.64, 4.934, 12.797], [0.267, 6.839, 10.261], [2.609, 2.002, 9.707], [6.967, 8.138, 14.632], [6.99, 4.446, 16.595], [8.822, 1.932, 19.996], [8.309, 9.602, 19.657], [1.257, 7.268, 22.305], [8.154, 6.701, 20.033], [0.144, 7.118, 17.786], [8.256, 5.902, 23.781], [10.007, 4.603, 23.41], [4.759, 2.019, 22.308], [4.759, 5.9, 23.777], [1.769, 6.837, 16.73], [6.171, 6.113, 17.686], [2.516, 4.045, 19.617], [9.377, 2.991, 18.238], [6.505, 9.852, 23.407], [6.51, 4.606, 23.408], [6.214, 0.862, 18.61], [5.595, 2.776, 18.777], [6.505, 8.379, 22.015], [7.113, 4.044, 19.067], [1.256, 2.017, 22.309], [1.529, 9.861, 19.595], [1.256, 8.708, 23.83], [8.255, 0.65, 23.785], [6.298, 9.619, 19.475], [10.078, 6.239, 19.47], [10.005, 9.854, 23.408], [3.008, 3.129, 22.024], [10.007, 3.129, 22.022], [8.254, 8.709, 23.827], [4.76, 3.459, 23.835], [4.2, 9.817, 19.675], [4.549, 4.476, 19.662], [4.844, 7.339, 20.13], [1.785, 0.022, 14.756], [4.753, 0.65, 23.78], [10.007, 8.379, 22.018], [3.007, 8.38, 22.018], [2.908, 3.642, 11.658], [8.256, 7.267, 22.303], [2.954, 8.236, 19.583], [9.005, 10.116, 15.76], [4.756, 7.268, 22.303], [3.008, 4.603, 23.41], [10.212, 1.06, 17.985], [1.258, 5.898, 23.778], [6.244, 8.997, 17.619], [6.258, 5.809, 19.648], [1.304, 7.112, 20.206], [6.737, 4.174, 11.897], [9.88, 0.232, 19.75], [3.196, 7.967, 17.661], [8.258, 3.46, 23.835], [1.441, 2.186, 20.246], [10.004, 5.85, 21.823], [6.619, 0.517, 14.391], [8.257, 2.017, 22.31], [3.618, 6.036, 15.7], [1.256, 3.457, 23.838], [2.999, 0.601, 21.824], [7.714, 2.422, 17.193], [3.007, 5.852, 21.824], [10.002, 0.601, 21.825], [2.893, 0.9, 19.685], [4.756, 8.708, 23.831], [6.504, 0.602, 21.824], [9.807, 4.595, 15.226], [4.556, 1.919, 20.292], [1.254, 0.649, 23.782], [6.508, 5.851, 21.82], [6.51, 3.13, 22.021], [3.005, 9.855, 23.408], [0.185, 4.373, 19.329], [3.072, 3.884, 16.382], [0.091, 3.639, 13.619], [5.275, 7.5, 16.241], [3.962, 9.012, 14.082], [7.168, 0.328, 16.53], [3.074, 2.532, 18.304], [3.076, 3.634, 14.232], [0.13, 0.968, 15.73], [8.545, 9.486, 13.689], [1.178, 5.384, 15.388], [5.071, 10.336, 12.699], [2.661, 5.967, 13.799], [1.778, 7.86, 14.915], [8.897, 4.859, 17.17], [7.167, 2.392, 13.404], [7.925, 3.622, 14.913], [0.121, 3.056, 16.456], [2.375, 5.207, 18.029], [6.279, 5.738, 15.119]]}, "structure_after_r2SCAN": {"cell_angstrom": [10.5, 10.5, 29.0], "elements": "O O O O O O O O O O Si O O Si O Si O Si Si Si O O Si O Si Si O O O O O O O O O Si Si Si Si O O O O Si Si Si Si O O O O O O Si O Si Si Si O Si Si O O O Si O O O O O O O Hf O O Hf O O O Hf Hf O Hf O Hf Hf Hf Hf O Hf O O Hf O O O Hf Hf Hf O O O O O O O O O O O O Hf Hf O Hf Hf O O O Hf O O Hf O O O O O Hf O O O O O O Hf O O Hf O O O O Hf O Gd O Ho O Gd O O Ho Gd O Ho Gd O O Ho O O O O", "tags": "00000010100110011001011100111000000101111111001101010010101110101011111111121122221111221121212211222221111222121122121111112121212212212211222211111111111111111111", "positions_angstrom": [[5.554, 1.892, 6.138], [6.562, 4.452, 5.63], [10.26, 9.547, 7.576], [0.335, 1.472, 8.695], [4.855, 10.169, 7.503], [3.696, 0.195, 5.162], [8.964, 5.581, 11.323], [0.95, 10.071, 5.249], [7.368, 10.101, 11.826], [6.982, 8.707, 7.604], [5.445, 3.518, 6.433], [2.864, 8.478, 10.04], [0.87, 2.131, 11.597], [2.313, 3.588, 6.066], [0.058, 5.784, 7.841], [3.636, 7.145, 9.628], [1.772, 8.864, 12.473], [0.138, 5.9, 6.227], [1.889, 1.726, 8.298], [2.173, 9.561, 11.02], [4.656, 7.613, 8.408], [2.53, 6.113, 8.999], [2.321, 9.214, 14.006], [8.046, 3.808, 9.526], [2.177, 0.62, 5.622], [10.296, 10.442, 8.904], [4.985, 2.185, 12.794], [9.61, 1.255, 13.541], [8.305, 7.984, 10.23], [8.821, 9.131, 5.545], [3.919, 3.954, 5.975], [5.776, 3.847, 8.023], [0.394, 7.495, 5.877], [2.238, 0.575, 7.231], [6.264, 9.827, 5.363], [7.193, 6.664, 14.024], [7.304, 8.705, 5.99], [1.832, 3.03, 10.649], [0.956, 5.727, 9.223], [9.634, 7.975, 12.416], [8.77, 10.447, 9.526], [6.225, 5.605, 9.98], [3.345, 0.066, 11.491], [5.687, 5.657, 11.575], [7.601, 5.665, 6.073], [6.919, 4.729, 8.827], [7.698, 9.499, 10.332], [8.716, 6.211, 14.32], [7.612, 5.646, 7.695], [4.31, 6.587, 11.02], [9.173, 5.46, 5.626], [8.845, 2.863, 11.766], [2.057, 3.175, 7.614], [10.387, 9.056, 6.033], [0.83, 9.946, 10.119], [5.102, 0.3, 6.019], [3.981, 3.444, 12.778], [5.566, 8.991, 8.369], [0.97, 4.24, 9.954], [10.196, 2.468, 12.633], [8.209, 4.206, 11.085], [7.103, 7.134, 5.536], [6.59, 6.694, 12.487], [1.957, 2.213, 5.2], [9.432, 7.14, 11.086], [1.336, 4.87, 5.716], [6.117, 9.496, 9.809], [5.118, 3.44, 16.719], [4.675, 4.941, 12.751], [0.303, 6.838, 10.22], [2.633, 1.982, 9.688], [6.917, 8.202, 14.545], [6.889, 4.484, 16.473], [8.655, 1.932, 19.784], [8.134, 9.642, 19.379], [1.06, 7.272, 22.058], [7.986, 6.723, 19.811], [0.027, 7.114, 17.548], [8.06, 5.907, 23.534], [9.81, 4.608, 23.162], [4.563, 2.023, 22.061], [4.563, 5.904, 23.53], [1.693, 6.854, 16.563], [6.029, 6.157, 17.497], [2.37, 4.048, 19.426], [9.28, 3.004, 18.086], [6.308, 9.856, 23.16], [6.313, 4.611, 23.161], [6.046, 0.89, 18.46], [5.457, 2.798, 18.598], [6.309, 8.384, 21.768], [6.951, 4.088, 18.869], [1.06, 2.022, 22.062], [1.353, 9.876, 19.37], [1.059, 8.712, 23.583], [8.058, 0.654, 23.537], [6.1, 9.649, 19.313], [9.905, 6.244, 19.206], [9.808, 9.858, 23.161], [2.811, 3.133, 21.776], [9.811, 3.134, 21.774], [8.057, 8.713, 23.58], [4.564, 3.464, 23.587], [4.014, 9.836, 19.48], [4.403, 4.484, 19.462], [4.646, 7.349, 19.925], [1.783, 0.065, 14.684], [4.557, 0.654, 23.533], [9.81, 8.383, 21.771], [2.81, 8.385, 21.771], [3.0, 3.702, 11.507], [8.06, 7.272, 22.055], [2.773, 8.254, 19.383], [9.048, 10.124, 15.689], [4.559, 7.272, 22.056], [2.812, 4.608, 23.163], [10.108, 1.104, 17.821], [1.061, 5.903, 23.531], [6.05, 9.014, 17.477], [6.079, 5.831, 19.433], [1.098, 7.148, 19.978], [6.774, 4.199, 11.866], [9.72, 0.227, 19.536], [3.079, 8.005, 17.48], [8.061, 3.465, 23.587], [1.267, 2.186, 20.023], [9.808, 5.855, 21.575], [6.625, 0.557, 14.302], [8.06, 2.021, 22.062], [3.538, 6.063, 15.526], [1.06, 3.461, 23.59], [2.803, 0.606, 21.576], [7.626, 2.455, 17.05], [2.81, 5.857, 21.576], [9.806, 0.605, 21.577], [2.716, 0.91, 19.447], [4.56, 8.712, 23.584], [6.308, 0.606, 21.576], [9.739, 4.647, 15.143], [4.346, 1.949, 20.067], [1.057, 0.653, 23.535], [6.312, 5.856, 21.573], [6.313, 3.134, 21.773], [2.809, 9.859, 23.161], [0.084, 4.395, 19.148], [2.938, 3.889, 16.204], [0.036, 3.755, 13.51], [5.157, 7.543, 16.063], [3.968, 9.061, 14.037], [7.141, 0.295, 16.446], [2.905, 2.545, 18.1], [3.008, 3.617, 14.048], [0.12, 1.001, 15.639], [8.611, 9.47, 13.635], [1.118, 5.401, 15.244], [5.114, 10.357, 12.668], [2.58, 5.992, 13.601], [1.742, 7.894, 14.792], [8.797, 4.891, 17.084], [7.185, 2.399, 13.326], [7.878, 3.693, 14.797], [0.045, 3.1, 16.315], [2.265, 5.252, 17.873], [6.222, 5.79, 15.0]]}, "notes_on_the_results": {"known_limit": "Where our DFT code holds a lanthanide's 4f shell in the core, it uses pslibrary's PAW files with an added f projector. That projector was set by agreement with VASP, so a repeat in VASP isn't wholly independent. "}, "run_times": ["melt and quench of 2 cells with the learned potential PET-MAD, 64 runs (164 atoms): 2,110 to 5,670 s each on 4 vCPUs (AMD EPYC, Intel Xeon).", "r²SCAN relaxation in VASP, 128 runs (164 atoms): 1,532 to 10,243 s each on 16 vCPUs (AMD EPYC, Intel Xeon).", "HSE06 single point in VASP, 4 runs (164 atoms): 1,679 to 2,540 s each on 16 vCPUs (AMD EPYC, Intel Xeon)."]}